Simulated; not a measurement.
{"formula": "Ca3In11", "space_group": "Immm", "property": "optical response and colour of a metal", "method": {"name": "r²SCAN", "program": "dft", "known_error": "In our tests on 21 metals, its reflectance near 633 nm missed the measured one by 4 percentage points in the median, but by 19 to 28 in copper, TiN and AuAl₂, and in an earlier test by 38 in VN."}, "notes": ["The spectrum is that of independent particles, without local fields or spin–orbit coupling. The free electrons' damping isn't calculated, but taken as 0.1 eV. The transitions between bands are smeared by 0.1 eV, and their lifetimes, which would smooth peaks and dips, are left out.", "A reflectance is a flat surface's at normal incidence, and the colour is that of its mirror reflection in daylight. They and ε are means over polarisations. The film is free-standing and has that mean ε, and the sunlight is AM1.5G. The sphere is far smaller than the wavelength, and a value for a range is a mean over photon energy. The dip is the lowest clear local minimum from 390 to 750 nm, and its place is only rough.", "The lowest plasmon is taken as the first energy at which ε₁ rises through zero with an ε₂ under 2, or under 5 if that zero is sharp. The strongest peak of energy loss can lie far higher. Over 8 eV ε₁ often grazes zero, so the plasmon can be many eV wide, and another zero could have counted. Its energy hasn't been tested against measurement."], "values": {"unscreened_plasma_energy_of_free_electrons_eV": 4.59, "least_unscreened_plasma_energy_over_polarisations_eV": 4.34, "polarisation_of_plasmon_and_onset": "along a", "lowest_plasmon_eV": 11.18, "interband_onset_eV": null, "reflectance_percent": {"450 nm": 72, "550 nm": 71, "633 nm": 68, "650 nm": 68}, "permittivity_at_633_nm": {"ε1": -12, "ε2": 31}, "dip_in_reflectance": {"wavelength_nm": 740, "reflectance_percent": 67}, "interband_ε2": {"0.5 eV": 90, "0.75 eV": 64, "1 eV": 44, "1.25 eV": 40, "1.5 eV": 37, "2 eV": 30, "3 eV": 12, "5 eV": 3.3}, "plasmonic_quality_−ε1/ε2_at_633_nm": 0.38, "colour_CIELAB": {"L*": 87, "a*": -1, "b*": -2, "C*": 2}, "sunlight_absorbed_by_an_opaque_piece_percent": 29, "daylight_through_a_10_nm_film_percent": 14, "width_of_hyperbolic_range_eV": 0.0, "absorption_of_a_small_sphere_in_water_um2_per_um3": {"400 to 700 nm": 10, "700 to 1350 nm": 3.6}, "mean_interband_ε2_from_800_to_2500_nm": 51}, "structure": {"cell": {"a": 4.77, "b": 11.469, "c": 13.849}, "sites": [["Ca", "2a", 0, 0, 0], ["Ca", "4i", 0, 0, 0.3091], ["In", "2d", 0.5, 0, 0.5], ["In", "4h", 0, 0.1897, 0.5], ["In", "8l", 0, 0.2787, 0.149], ["In", "8l", 0, 0.3766, 0.3469]], "relaxed_in": "r²SCAN", "starting_structure": "a calculated one from the Alexandria database"}, "ground_state": {"method": "r²SCAN", "program": "dft", "energy_above_hull_meV_per_atom": 41, "magnetic_order": "none"}, "notes_on_the_results": {"notes": ["The free electrons' plasma energy is 4.59 eV (5.0 along a, 4.5 along b and 4.3 along c). The plasmon is given for light polarised along a, where the crystal conducts best. With the transitions between bands, the lowest plasmon lies at 11.18 eV, where that polarisation's ε₁ rises through zero and ε₂, with the free electrons' part, is 0.13.", "For light polarised along a, the ε₂ of the transitions between bands is already over 1 at 0.3 eV, the lowest energy that is looked at, so no onset is given. A clear window, in which it stays under 1 just above the plasmon, is looked for only where the plasmon lies under 5 eV.", "At 633 nm, depending on the polarisation, it reflects 67% along a, 67% along b and 70% along c, a contrast of 3 points.", "The absorption of a small sphere of it in water has no strong, clear peak between 0.5 and 5 eV, but rises to 118 μm² per μm³ by 5 eV. The sphere's plasmon needs ε₁ near −3.5 and a small ε₂."]}, "run_times": {"this_property": ["r²SCAN single point with independent-particle optics (14 atoms, 160 k-points, 80-point k-mesh for the optics, 207 bands, k·p interpolation between the k-points): 1.9 min on 4 vCPUs (AMD EPYC)."]}}